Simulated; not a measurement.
{"title": "Ru dissolved in V₂N", "series": ["Guests in V₂N, between the sites", "Guests in V₂N, on the N site", "Guests in V₂N, on the V site", "Ru in conducting nitrides, between the sites", "Ru in conducting nitrides, on a metal's site", "Ru in conducting nitrides, on a non-metal's site"], "method": "Plane-wave PAW DFT in our DFT code, in a neutral periodic cell of the ideal crystal, of fixed size, at 0 K, with no zero-point energy or spin–orbit coupling. The learned potential PET-MAD-S 1.6 proposed starting structures, and gives none of the values. r²SCAN relaxed them with quicker settings: a 2×2×2 k-mesh, a smearing of 0.2 eV, coarser grids, larger cores for a host's late metals, and plane waves that fade out around 390 eV. r²SCAN's energies are single points at those structures, on a 6×6×6 mesh (interpolated from a coarser one) with that cutoff at 510 eV and a search for lower electronic and magnetic states, and are extrapolated from a smearing of 0.1 eV to none. PBEsol, RPBE and optB86b-vdW gave single points on the coarse mesh, with spin only where r²SCAN has moments and with those structures stretched to each one's own lattice, and take r²SCAN's correction for the mesh.", "definitions": "A solution energy is that of putting one guest atom in the crystal, and is positive where that costs energy. The guest comes from hexagonal close-packed Ru. A removed host atom goes to a reservoir at either of two limits. Each is where the host meets that pure element (body-centred cubic V; N₂ gas) or, if that comes first, where the other element's vacancies cost nothing. Each method has its own limits, which are named as in r²SCAN. These are outer bounds, which ignore antisites, the host's other compounds and any that the guest would form. A relaxation volume is by how much the defect would swell the crystal at a fixed shape (which the bulk modulus also assumes), from the cell's pressure. The strain energy is roughly what that swelling would take off the solution energy, and hasn't been taken off. A route's highest saddle includes the making of any vacancy, and so is its activation energy in equilibrium, along its easiest direction. Routes and sites that aren't listed aren't compared, and may be lower.", "known_errors": "These solution energies haven't been checked against measurements. Interstitials' barriers in compounds haven't been checked against measurements. In compounds, activation energies were on average 51% off the measured ones, and 9 of 10 were too high. That misses our mark for the values. In tests, a final mesh 1.6 times as dense moved 9 solution energies by 0.03 eV on average (0.9% of their size, and 0.06 eV at most). Cells of twice the size moved 15 solution energies by 0.05 eV on average (1.4% of their size, and 0.19 eV at most). VASP in our DFT code's place moved 9 solution energies by 0.01 eV on average (0.3% of their size, and 0.03 eV at most).", "doubts": ["Some of these results are doubtful; see the notes after them."], "host": {"name": "V₂N", "structure": "ε-Fe₂N type, a hexagonal metal with half its octahedral holes filled", "space_group": "P-31m (162)", "r²SCAN lattice constants, Å": [4.876, 4.876, 4.515], "r²SCAN bulk modulus, GPa": 287, "supercell": "108 sites, at least 10.75 Å from their images", "formation energy, eV per atom": {"r²SCAN": -1.1, "PBEsol": -1.12, "RPBE": -0.85, "optB86b-vdW": -1.1}, "r²SCAN mean Bader charges, e": {"V": 0.89, "N": -1.79}, "r²SCAN chemical potentials, in eV from the pure elements'": {"V-rich": {"V": 0.0, "N": -3.29}, "N-rich": {"V": -1.64, "N": 0.0}}}, "sites": {"on the V site": {"solution energy, eV": {"against pure V": {"r²SCAN": 2.11, "PBEsol": 2.06, "RPBE": 1.95, "optB86b-vdW": 2.03}, "V-rich": {"r²SCAN": 2.11, "PBEsol": 2.06, "RPBE": 1.95, "optB86b-vdW": 2.03}, "N-rich": {"r²SCAN": 0.47, "PBEsol": 0.37, "RPBE": 0.68, "optB86b-vdW": 0.38}}, "agreement": "r²SCAN, PBEsol, RPBE and optB86b-vdW put its value against pure V from 1.95 to 2.11 eV, a spread of 8% of r²SCAN's value.", "in r²SCAN": {"guest's nearest atoms' distances, Å": {"N": [2.0, 2.07, 2.07]}, "guest's Bader charge, e": -0.26, "guest's Bader volume, Å³": 16.1, "guest's moment, μB": 0.0, "relaxation volume, Å³": 1.7, "those distances in the perfect crystal, Å": {"N": [1.98, 1.98, 1.98]}, "guest's distance from the site, Å": 0.06, "largest move of a host atom, Å": 0.07, "strain energy of the fixed cell, eV": 0.0, "atoms around the guest (x y z from it, Å)": "N -0.81 1.41 1.16; N 1.69 -0.03 -1.19; N -0.82 -1.48 -1.19; V -1.61 -0.06 2.23; V 0.85 1.36 2.23; V -2.41 1.37 0.01; V -2.38 -1.43 0.02; V 0.02 2.78 0.01; V 2.43 1.35 0.02; V 0.84 -1.45 2.26; V -1.62 -0.07 -2.31; V 0.87 1.37 -2.31; V 0.83 -1.44 -2.30; V -0.01 -2.85 -0.01; V 2.47 -1.42 -0.01; N -3.21 -0.05 -1.14; N 1.65 2.76 -1.14; N 1.64 -2.84 1.10"}}, "on the N site": {"solution energy, eV": {"against pure N": {"r²SCAN": 6.63, "PBEsol": 6.99, "RPBE": 5.82, "optB86b-vdW": 6.7}, "V-rich": {"r²SCAN": 3.34, "PBEsol": 3.62, "RPBE": 3.27, "optB86b-vdW": 3.42}, "N-rich": {"r²SCAN": 6.63, "PBEsol": 6.99, "RPBE": 5.82, "optB86b-vdW": 6.7}}, "agreement": "r²SCAN, PBEsol, RPBE and optB86b-vdW put its value against pure N from 5.82 to 6.99 eV, a spread of 18% of r²SCAN's value.", "in r²SCAN": {"guest's nearest atoms' distances, Å": {"V": [2.16, 2.16, 2.16, 2.66, 2.66, 2.66]}, "guest's Bader charge, e": -1.57, "guest's Bader volume, Å³": 18.9, "guest's moment, μB": 0.0, "relaxation volume, Å³": 13.8, "those distances in the perfect crystal, Å": {"V": [1.98, 1.98, 1.98, 1.98, 1.98, 1.98]}, "guest's distance from the site, Å": 0.98, "largest move of a host atom, Å": 0.53, "strain energy of the fixed cell, eV": 0.15, "atoms around the guest (x y z from it, Å)": "V 2.16 0.00 0.02; V -1.08 -1.87 0.02; V -1.08 1.87 0.02; V 0.83 -1.44 -2.07; V -1.66 0.00 -2.07; V 0.83 1.44 -2.07; V 0.82 -1.43 2.38; V -1.65 0.00 2.38; V 0.82 1.43 2.38; N 2.51 -1.44 1.29; N -0.01 -2.89 1.29; N -2.50 -1.45 1.29; N 2.51 1.44 1.29; N -2.50 1.45 1.29; N -0.01 2.89 1.29; V 1.61 -2.80 0.15; V -3.23 0.00 0.15; V 1.61 2.80 0.15; N 0.00 0.00 3.49", "each Wyckoff site's energy over the lowest, with the quicker settings, eV": [["1a", 0.0], ["2d", 0.54]]}}, "added, as an interstitial": {"solution energy, eV": {"r²SCAN": 4.83, "PBEsol": 4.96, "RPBE": 4.6, "optB86b-vdW": 4.71}, "agreement": "r²SCAN, PBEsol, RPBE and optB86b-vdW put it from 4.60 to 4.96 eV, a spread of 7% of r²SCAN's value.", "in r²SCAN": {"form": "The guest lies off the sites, 1.16 Å from the nearest. Empty or shared site: N (1.2 Å from the guest). An atom of N (3.3 Å from the guest) lies off the sites, 1.95 Å from an atom of V.", "guest's nearest atoms' distances, Å": {"V": [2.13, 2.16, 2.17, 2.7, 2.71, 2.73]}, "guest's Bader charge, e": -1.47, "guest's Bader volume, Å³": 18.3, "guest's moment, μB": 0.0, "relaxation volume, Å³": 18.4, "atoms around the guest (x y z from it, Å)": "V -1.19 -1.76 0.10; V 2.14 0.26 -0.12; V -0.99 1.93 0.09; V 0.81 -1.31 -2.21; V 0.79 -1.34 2.22; V -1.63 0.07 -2.19; V 0.78 1.50 -2.20; V -1.67 0.08 2.21; V 0.80 1.52 2.20; N 2.49 -1.36 -1.13; N -0.01 -2.84 1.19; N -2.57 -1.37 -1.15; V 1.58 -2.75 -0.01; N -2.53 1.52 1.18; N 2.50 1.58 1.21; N 0.01 3.00 -1.14; N -0.02 0.09 3.26; V -3.29 0.12 -0.01; N -0.02 0.09 -3.36; V 1.66 2.95 -0.01", "strain energy of the fixed cell, eV": 0.27}}}, "compared": {"V-rich": {"lowest of these sites": {"r²SCAN": "V site", "PBEsol": "V site", "RPBE": "V site", "optB86b-vdW": "V site"}, "each route's highest saddle over the guest on its lowest site, eV": {"as an interstitial": {"r²SCAN": 4.75, "PBEsol": 4.82, "RPBE": 4.64, "optB86b-vdW": 4.57}, "by V vacancies": {"r²SCAN": 4.96, "PBEsol": 5.38, "RPBE": 4.66, "optB86b-vdW": 5.12}}, "lowest of these routes": {"r²SCAN": "as an interstitial", "PBEsol": "as an interstitial", "RPBE": "as an interstitial", "optB86b-vdW": "as an interstitial"}}, "N-rich": {"lowest of these sites": {"r²SCAN": "V site", "PBEsol": "V site", "RPBE": "V site", "optB86b-vdW": "V site"}, "each route's highest saddle over the guest on its lowest site, eV": {"as an interstitial": {"r²SCAN": 6.39, "PBEsol": 6.5, "RPBE": 5.92, "optB86b-vdW": 6.22}, "by V vacancies": {"r²SCAN": 3.32, "PBEsol": 3.69, "RPBE": 3.39, "optB86b-vdW": 3.48}}, "lowest of these routes": {"r²SCAN": "by V vacancies", "PBEsol": "by V vacancies", "RPBE": "by V vacancies", "optB86b-vdW": "by V vacancies"}}}, "notes_on_the_results": {"doubts": ["The route by V vacancies has doubts, which its own record lists."]}, "run_times": ["r²SCAN relaxation of the perfect supercell, in our DFT code (108 atoms): 55 s on 16 vCPUs (AMD EPYC).", "r²SCAN single points at the full cutoff, on the fine mesh with a search for lower electronic states, and on the coarse mesh, in our DFT code, 9 runs (108 to 109 atoms): 657 to 1,337 s each on 16 vCPUs (AMD EPYC, Intel Xeon).", "single points in PBEsol, RPBE, optB86b-vdW, in our DFT code, 4 runs (108 to 109 atoms): 103 to 1,120 s each on 8 vCPUs (AMD EPYC, Intel Xeon).", "relaxations of a reference crystal or molecule in each functional, in our DFT code, 8 runs (1 to 9 atoms): 8 to 49 s each on 8 vCPUs (AMD EPYC).", "a search for single sites' forms with the learned potential PET-MAD-S 1.6, which only proposes structures, 2 runs (108 atoms): 90 to 358 s each on 4 vCPUs (AMD EPYC).", "r²SCAN relaxations of one site, in our DFT code, 2 runs (108 atoms): 254 to 998 s each on 8 vCPUs (AMD EPYC).", "a search for forms and paths with the learned potential PET-MAD-S 1.6, which only proposes structures (109 atoms): 2,059 s on 8 vCPUs (AMD EPYC).", "a stretch of the search for the lowest path, which is many r²SCAN relaxations and elastic bands, in our DFT code, 6 runs (109 atoms): 1,725 to 3,005 s each on 16 vCPUs (AMD EPYC, Intel Xeon).", "single points in HSE06, in our DFT code (109 atoms): 46 s on one H200."]}